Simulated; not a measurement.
{"formula": "Mg2CoIrAs2", "space_group": "Ibam", "property": "plasma frequency and Fermi velocity", "method": {"name": "r²SCAN", "program": "The DFT code and BoltzTraP2 26.3.1", "known_error": "In our tests on 28 metals, its plasma frequencies missed the measured ones by 13% in the median and were mostly too high, most of all in the magnets Fe and FeSn, at 1.7 and 2.6 times the measured."}, "notes": ["BoltzTraP2 interpolated the bands from 648 irreducible k-points. The sums over the Fermi surface are at 300 K, without spin–orbit coupling. The plasma frequency is Drude's, unscreened. All electrons are taken to have one mean free path λ, which isn't calculated. Correlations that make electrons heavier are left out.", "These are the figures of the magnetic order that is given, and can change much with that order.", "The remaining notes are on the crystal's structure and ground state.", "r²SCAN puts the magnetic metals Cr, Fe and Co too low in energy beside many of their compounds, so one that has been made can seem unstable, most of all where that element is among its competing phases.", "r²SCAN can give a metal moments that are too large, or that the real one lacks, and can choose the wrong order."], "caution": "The crystal's structure or ground state is in some doubt; see the notes after the results.", "structure": {"cell": {"a": 5.77, "b": 11.93, "c": 5.694}, "sites": [["Mg", "8j", 0.2445, 0.345, 0], ["Co", "4a", 0, 0, 0.25], ["Ir", "4b", 0.5, 0, 0.25], ["As", "8j", 0.2235, 0.12, 0]], "relaxed_in": "r²SCAN", "starting_structure": "a calculated one from the Alexandria database"}, "values": {"plasma_frequency_eV": 2.06, "rms_fermi_velocity_1e5_m_per_s": 2.89, "resistivity_times_mean_free_path_1e-16_ohm_m2": 36.3, "lowest_plasma_frequency_eV": 1.57, "highest_plasma_frequency_eV": 2.27, "resistivity_times_mean_free_path_along_best_axis_1e-16_ohm_m2": 29.3, "resistivity_times_mean_free_path_along_worst_axis_1e-16_ohm_m2": 57.8}, "ground_state": {"method": "r²SCAN", "program": "dft", "energy_above_hull_meV_per_atom": 131, "magnetic_order": "antiferromagnetic", "kind_of_order_is_decided_in_this_method": false}, "notes_on_the_results": {"notes": ["The plasma frequency is 2.27 eV along c, 2.25 along a and 1.57 along b, with a root mean square of 2.06. On their own k-mesh, these sums have 0.32 states per eV and atom at the Fermi level.", "The resistivity times λ is 29.3 × 10⁻¹⁶ Ω m² along c, 32.1 along a and 57.8 along b, with a harmonic mean of 36.3.", "The remaining notes are on the crystal's structure and ground state.", "The magnetic order is undecided, since the lowest states are too close to rank with confidence."]}, "run_times": {"this_property": ["r²SCAN single point with band energies, 8 runs (24 atoms, 288 k-points, spin-polarised): from 54 s (bands at 48 k-points) to 2.9 min (bands at 320 k-points) on 16 vCPUs (AMD EPYC), summing to 16 min.", "BoltzTraP2, band interpolation and Boltzmann transport, 4 runs (24 atoms): from 4 s (22 bands, 255 irreducible k-points) to 8 s (22 bands, 648 irreducible k-points) on 4 vCPUs (AMD EPYC), summing to 22 s.", "Together these used 4.3 vCPU-hours."]}}